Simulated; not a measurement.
{"formula": "Mn3Rh", "space_group": "Pm-3m", "property": "surface energy and work function", "of": {"face": "(1 1 0)", "termination": "half a plane of MnRh, with 2 Mn at 1.37 Å beneath it as cut"}, "method": {"name": "r²SCAN on a slab", "program": "dft", "known_error": "In our r²SCAN tests on four faces of Fe and Ni, work functions were 0.25 to 1.0 eV too low, and Fe's mean surface energy matched measurement; other magnets' are untested."}, "notes": ["The slab was started in the crystal's magnetic order, and no other was tried at the face.", "The surface stress is rough: in our test on one face of a metal, it went from 0.8 to 1.9 N/m with the mesh and the thickness.", "The moments are sizes, for each element's outermost atoms, however deep those lie. Each is within a sphere whose radius is about 0.4 of its atom's shortest bond, so a change in that bond at the face changes the value by that alone.", "The cut leaves half of one plane on each side, and a face that ends in a whole plane can have very different values.", "The cut breaks 29.3 Mn–Mn (2.69 to 2.74 Å) and 29.3 Mn–Rh (2.69 to 2.74 Å) bonds per nm², for the two new faces together.", "The slab is bare and stoichiometric. A learned potential (PET-OMat) chose its cut and starting positions, from which r²SCAN relaxed it. A reconstruction may have been missed, and no other thickness was tried.", "The remaining notes are on the crystal's structure and ground state.", "r²SCAN can give a metal moments that are too large, or that the real one lacks, and can choose the wrong order.", "r²SCAN's large moments on Mn made several metals' volumes over 5% too large in our tests."], "caution": "The crystal's structure or ground state is in some doubt; see the notes after the results.", "values": {"surface_energy_J_per_m2": 2.02, "work_function_eV": 4.02, "tensile_surface_stress_averaged_over_directions_N_per_m": 1.4, "outer_atoms_move_out_from_slab_middle_A": {"Mn": -0.09, "Rh": -0.25}, "moment_within_spheres_of_topmost_atoms_μB": {"Mn": 4.06}, "their_moment_within_spheres_in_the_crystal_μB": {"Mn": 3.86}}, "structure": {"cell": {"a": 3.83}, "sites": [["Mn", "3c", 0, 0.5, 0.5], ["Rh", "1a", 0, 0, 0]], "relaxed_in": "r²SCAN", "starting_structure": "a measured one from the Crystallography Open Database", "slab": {"atoms": 32, "thickness_A": 11.0, "surface_cell": {"a": 5.48, "b": 7.48, "gamma": 90.0}}}, "ground_state": {"method": "r²SCAN", "program": "dft", "energy_above_hull_meV_per_atom": 0, "magnetic_order": "ferrimagnetic"}, "notes_on_the_results": {"notes": ["Another cut of this face gives 1.98 J/m², as the mean of its two sides.", "The remaining notes are on the crystal's structure and ground state.", "A non-collinear magnetic order, of which none was calculated, is likely to be lower.", "In its magnetic order, a distortion strains the crystal by up to 2.4%, which is averaged out in the structure that is given."]}, "run_times": {"this_property": ["The learned potential PET-OMat, first guess at the structure, which DFT may not use (4 atoms): 11 s on 4 vCPUs (AMD EPYC).", "The learned potential PET-OMat, screening and relaxations of candidate slabs, 3 runs (at most 96 atoms): from 27 s (1 face) to 92 s (8 faces) on 16 vCPUs, summing to 2.6 min.", "r²SCAN relaxation in a fixed cell, 4 runs (spin-polarised, cell with vacuum, 5 steps): from 30 s (12 atoms, 100 k-points) to 61 s (32 atoms, 35 k-points) on 16 vCPUs (AMD EPYC), summing to 2.8 min.", "r²SCAN single point, 5 runs (spin-polarised): from 30 s (12 atoms, 210 k-points, cell with vacuum) to 87 s (32 atoms, 80 k-points, cell with vacuum) on 16 vCPUs (AMD EPYC), summing to 4.0 min.", "r²SCAN single point, 3 runs (4 atoms, spin-polarised): from 41 s (3,570 k-points) to 61 s (3,600 k-points) on 4 vCPUs (AMD EPYC), summing to 2.6 min.", "Together these used 2.7 vCPU-hours.", "These runs were for 4 cuts of its faces together."]}}